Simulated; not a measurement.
{"material": "amorphous Zr₀.₉Ta₀.₁O₂.₀₅ on Si", "family": "amorphous insulators on silicon, germanium and other cubic channels", "design": {"channel": "Si", "host": "Zr", "guest": "Ta", "share": 0.1, "nitrogen": 0}, "what": "one cell of amorphous Zr₀.₉Ta₀.₁O₂.₀₅", "formula": "Ta4Zr31O72", "method": "Quenched from the melt with the learned potential PET-MAD, which also gave the vibrations, and relaxed with its cell in r²SCAN (our DFT code). The gap with vibrations is from one snapshot, so its difference from the gap at rest is noisy. A gap is at Γ. It passes over one filled level for every 20 anions, and up to as many empty ones that are spread over fewer than ten atoms. The optical permittivity is from r²SCAN in VASP.", "check_against_measurements": {"summary": "This method failed its check, against internal photoemission from one group on 12 channels and photoemission from seven groups on silicon. Between channels, a change in the insulator's conduction edge over the channel's valence edge was 0.68 eV off (root mean square), where 0.5 was allowed and predicting no change gives 0.70. A change of insulator was 0.69 eV off for electrons, against 0.64, and 0.87 for holes, against 0.92. Without silica, both were about twice as far off as predicting no change. Against internal photoemission, the conduction edges of insulators other than silica lay 0.5 eV too low on silicon, on average, and 0.5 eV too high on germanium. Barriers for holes were 0.7 eV too high on average, and Al₂O₃'s and HfO₂'s on silicon 0.9 to 2.3 eV too high. Nine of the alloy channels weren't compared, SiGe among them. The channel's gap, which the barrier for electrons subtracts, is unchecked, as are the density, the permittivity and the bonds.", "properties": {}}, "caveats": ["By our own rule, a cell is partly crystallised if its cations' strongest Bragg peak is over half a perfect crystal's. Glassy ones have 0.15 to 0.4 of it, and some lie between.", "The hybrid's gaps of these glasses can miss those of real films by about 2 eV either way. Silica's is 9.9 eV against a measured 8.9 (Afanas'ev and Stesmans, 2000)."], "quench_ps": 14.1, "partly_crystallised": false, "density_g_cm3": 5.078, "optical_permittivity_zz": 4.06, "gap_ev": {"r2scan": 4.287, "hse06": 5.163, "dielectric_dependent_pbe0": 5.896, "dielectric_dependent_pbe0_with_vibrations": 5.533}, "cations": {"Ta": {"anions_around": 6.0, "median_bond_angstrom": 2.006}, "Zr": {"anions_around": 6.258, "median_bond_angstrom": 2.112}}, "largest_force_left_ev_angstrom": 0.036, "structure_from_learned_potential": {"lattice_angstrom": [[11.559, 0.0, 0.0], [0.0, 11.559, 0.0], [0.0, 0.0, 11.559]], "sites_fractional": [["Zr", 0.1369, 0.3257, 0.8167], ["Zr", 0.1433, 0.5807, 0.9621], ["Ta", 0.2316, 0.3442, 0.4792], ["O", 0.1972, 0.7596, 0.8908], ["O", 0.5562, 0.5474, 0.5793], ["Zr", 0.6682, 0.4091, 0.5478], ["O", 0.0007, 0.6698, 0.9982], ["Zr", 0.2054, 0.0711, 0.13], ["O", 0.663, 0.2387, 0.4678], ["O", 0.2907, 0.3618, 0.3203], ["O", 0.8963, 0.7495, 0.7311], ["O", 0.5041, 0.3918, 0.4113], ["O", 0.7159, 0.7308, 0.9591], ["O", 0.2969, 0.2121, 0.0912], ["O", 0.0446, 0.0329, 0.0609], ["O", 0.94, 0.8998, 0.2592], ["O", 0.2755, 0.6472, 0.0701], ["O", 0.8231, 0.5608, 0.8626], ["O", 0.3279, 0.2274, 0.5319], ["Zr", 0.4926, 0.1832, 0.5131], ["O", 0.1251, 0.7424, 0.5889], ["Zr", 0.9147, 0.9456, 0.6787], ["O", 0.553, 0.395, 0.8885], ["O", 0.8907, 0.4851, 0.2348], ["O", 0.1064, 0.6784, 0.3129], ["Zr", 0.9253, 0.0693, 0.1943], ["Zr", 0.9395, 0.502, 0.7451], ["Zr", 0.3373, 0.0527, 0.8158], ["O", 0.4689, 0.7556, 0.0453], ["Ta", 0.7716, 0.0318, 0.908], ["Zr", 0.6255, 0.9527, 0.6308], ["O", 0.5239, 0.8528, 0.7375], ["O", 0.9974, 0.0876, 0.5927], ["O", 0.6495, 0.9539, 0.9755], ["O", 0.2157, 0.0061, 0.9454], ["O", 0.5874, 0.0149, 0.4695], ["Zr", 0.9582, 0.3889, 0.0919], ["O", 0.9517, 0.2468, 0.1757], ["O", 0.1133, 0.4818, 0.1225], ["Zr", 0.3912, 0.3195, 0.9916], ["Zr", 0.201, 0.8188, 0.721], ["O", 0.7781, 0.3836, 0.0552], ["O", 0.732, 0.3078, 0.6989], ["O", 0.525, 0.3201, 0.627], ["Zr", 0.458, 0.3075, 0.2611], ["Zr", 0.4575, 0.5695, 0.4215], ["O", 0.2752, 0.9202, 0.1569], ["Zr", 0.1873, 0.5352, 0.2707], ["O", 0.1797, 0.1512, 0.7902], ["O", 0.3025, 0.9504, 0.6863], ["Zr", 0.9227, 0.4844, 0.4252], ["O", 0.5246, 0.2322, 0.0852], ["O", 0.317, 0.6733, 0.6985], ["O", 0.2565, 0.4112, 0.9123], ["O", 0.747, 0.9373, 0.7618], ["Zr", 0.7266, 0.0982, 0.4058], ["Zr", 0.4515, 0.6063, 0.1416], ["O", 0.4609, 0.1618, 0.3407], ["O", 0.4144, 0.4375, 0.1207], ["O", 0.1022, 0.0944, 0.2688], ["O", 0.1157, 0.9331, 0.4422], ["O", 0.5677, 0.5948, 0.2809], ["O", 0.7369, 0.4834, 0.4012], ["Zr", 0.0077, 0.8023, 0.3809], ["O", 0.9072, 0.1016, 0.7982], ["Zr", 0.5642, 0.8162, 0.9096], ["Zr", 0.3011, 0.8245, 0.0179], ["O", 0.4113, 0.9233, 0.9156], ["O", 0.092, 0.4448, 0.3905], ["O", 0.8996, 0.8601, 0.5284], ["O", 0.1145, 0.2326, 0.4611], ["O", 0.1901, 0.3889, 0.6423], ["Zr", 0.4913, 0.6948, 0.6547], ["O", 0.7775, 0.0645, 0.5882], ["Zr", 0.7116, 0.489, 0.2248], ["Ta", 0.0563, 0.0669, 0.8939], ["O", 0.9769, 0.3328, 0.7288], ["Zr", 0.8783, 0.744, 0.9087], ["O", 0.5528, 0.6455, 0.828], ["Zr", 0.1814, 0.5777, 0.6139], ["O", 0.8879, 0.6646, 0.4203], ["O", 0.7901, 0.5325, 0.628], ["O", 0.348, 0.6071, 0.283], ["O", 0.6189, 0.5558, 0.0784], ["Zr", 0.5747, 0.2569, 0.7797], ["O", 0.4147, 0.2082, 0.8521], ["O", 0.2904, 0.5151, 0.4877], ["Zr", 0.6951, 0.2287, 0.095], ["O", 0.0521, 0.2217, 0.9434], ["O", 0.7392, 0.1125, 0.2321], ["O", 0.9044, 0.9197, 0.9252], ["O", 0.0685, 0.9378, 0.7657], ["O", 0.8313, 0.1058, 0.0418], ["O", 0.6642, 0.779, 0.582], ["O", 0.4403, 0.7225, 0.4963], ["Ta", 0.0589, 0.0823, 0.4365], ["O", 0.004, 0.5437, 0.5817], ["O", 0.684, 0.1753, 0.8973], ["Zr", 0.8736, 0.2224, 0.6386], ["O", 0.643, 0.3354, 0.2339], ["O", 0.9052, 0.0952, 0.3812], ["O", 0.5245, 0.0952, 0.6815], ["Zr", 0.8159, 0.7016, 0.5762], ["O", 0.8725, 0.334, 0.5089], ["O", 0.0191, 0.439, 0.9218], ["Zr", 0.6585, 0.5398, 0.9146], ["O", 0.1068, 0.5668, 0.7791]]}, "structure_after_r2scan": {"lattice_angstrom": [[11.626, 0.016, 0.014], [0.016, 11.4, 0.272], [0.014, 0.272, 11.612]], "sites_fractional": [["Zr", 0.1373, 0.3179, 0.8164], ["Zr", 0.1487, 0.5761, 0.9572], ["Ta", 0.2352, 0.3451, 0.4808], ["O", 0.2035, 0.7537, 0.8844], ["O", 0.563, 0.5518, 0.5755], ["Zr", 0.6771, 0.4129, 0.5521], ["O", 0.0004, 0.6589, 0.993], ["Zr", 0.2015, 0.0642, 0.1289], ["O", 0.67, 0.2466, 0.4693], ["O", 0.2922, 0.3673, 0.3222], ["O", 0.8914, 0.7488, 0.7313], ["O", 0.5037, 0.3887, 0.4129], ["O", 0.7155, 0.7218, 0.9605], ["O", 0.2942, 0.2045, 0.0811], ["O", 0.0421, 0.0195, 0.065], ["O", 0.9482, 0.9046, 0.2772], ["O", 0.2705, 0.6455, 0.0744], ["O", 0.8248, 0.5574, 0.8637], ["O", 0.3315, 0.2297, 0.5439], ["Zr", 0.4956, 0.1958, 0.5119], ["O", 0.1256, 0.7438, 0.5757], ["Zr", 0.9091, 0.9424, 0.6833], ["O", 0.5531, 0.3924, 0.8896], ["O", 0.8879, 0.4915, 0.2319], ["O", 0.1078, 0.6768, 0.3145], ["Zr", 0.9248, 0.0681, 0.1977], ["Zr", 0.9423, 0.5036, 0.747], ["Zr", 0.3362, 0.0552, 0.8069], ["O", 0.4654, 0.7516, 0.0348], ["Ta", 0.7675, 0.0298, 0.9132], ["Zr", 0.6228, 0.9577, 0.6348], ["O", 0.5161, 0.851, 0.7332], ["O", 0.9941, 0.0866, 0.5904], ["O", 0.6502, 0.9443, 0.9823], ["O", 0.2129, 0.9962, 0.9429], ["O", 0.5856, 0.027, 0.4757], ["Zr", 0.9517, 0.4021, 0.0884], ["O", 0.9378, 0.2504, 0.1618], ["O", 0.1121, 0.4788, 0.1208], ["Zr", 0.3913, 0.3183, 0.9901], ["Zr", 0.1985, 0.8166, 0.7126], ["O", 0.7721, 0.3923, 0.0468], ["O", 0.7334, 0.3004, 0.7002], ["O", 0.5301, 0.3282, 0.6286], ["Zr", 0.4613, 0.3139, 0.2608], ["Zr", 0.4586, 0.5738, 0.4229], ["O", 0.2753, 0.9123, 0.1539], ["Zr", 0.19, 0.5369, 0.2629], ["O", 0.1788, 0.1461, 0.7849], ["O", 0.2999, 0.9494, 0.6836], ["Zr", 0.9284, 0.4909, 0.4234], ["O", 0.5262, 0.2368, 0.0927], ["O", 0.316, 0.6709, 0.6911], ["O", 0.2542, 0.4117, 0.9096], ["O", 0.7382, 0.9322, 0.7724], ["Zr", 0.7292, 0.1045, 0.409], ["Zr", 0.4483, 0.6058, 0.1405], ["O", 0.4542, 0.1673, 0.3454], ["O", 0.4046, 0.4369, 0.1187], ["O", 0.0992, 0.0995, 0.2645], ["O", 0.1263, 0.9395, 0.4461], ["O", 0.5657, 0.5978, 0.2802], ["O", 0.7406, 0.4924, 0.4025], ["Zr", 0.0226, 0.8007, 0.3961], ["O", 0.903, 0.0984, 0.7965], ["Zr", 0.5658, 0.8148, 0.9031], ["Zr", 0.2998, 0.8263, 0.0115], ["O", 0.4145, 0.9288, 0.9113], ["O", 0.0966, 0.4477, 0.3923], ["O", 0.9039, 0.8622, 0.5324], ["O", 0.1234, 0.2291, 0.4584], ["O", 0.1873, 0.3866, 0.6426], ["Zr", 0.4911, 0.6938, 0.6531], ["O", 0.7766, 0.0614, 0.5919], ["Zr", 0.7097, 0.4954, 0.2288], ["Ta", 0.0521, 0.0508, 0.8963], ["O", 0.9779, 0.332, 0.7309], ["Zr", 0.876, 0.7379, 0.9084], ["O", 0.558, 0.643, 0.8256], ["Zr", 0.1821, 0.5757, 0.6106], ["O", 0.8897, 0.6706, 0.4225], ["O", 0.7917, 0.5347, 0.6341], ["O", 0.3487, 0.6086, 0.2835], ["O", 0.6108, 0.5514, 0.0808], ["Zr", 0.5721, 0.2568, 0.7808], ["O", 0.4104, 0.2116, 0.8515], ["O", 0.2973, 0.5136, 0.4928], ["Zr", 0.6972, 0.2313, 0.097], ["O", 0.0506, 0.2067, 0.9364], ["O", 0.7368, 0.1119, 0.2359], ["O", 0.9088, 0.9173, 0.9218], ["O", 0.0664, 0.9312, 0.7628], ["O", 0.8263, 0.093, 0.0474], ["O", 0.6635, 0.7874, 0.5826], ["O", 0.4412, 0.7261, 0.4932], ["Ta", 0.0578, 0.0848, 0.4353], ["O", 0.005, 0.5438, 0.5809], ["O", 0.6821, 0.1745, 0.9032], ["Zr", 0.8776, 0.2214, 0.6432], ["O", 0.6472, 0.3371, 0.2363], ["O", 0.9045, 0.1068, 0.3795], ["O", 0.5203, 0.0989, 0.6871], ["Zr", 0.8126, 0.7057, 0.574], ["O", 0.8767, 0.3411, 0.5123], ["O", 0.022, 0.4338, 0.9191], ["Zr", 0.6622, 0.5337, 0.9209], ["O", 0.1064, 0.5741, 0.7745]]}, "run_times": ["r²SCAN and HSE06 on the channel's crystal in our DFT code (8 atoms): 26 s on 16 vCPUs (Intel Xeon).", "melt, quench and vibrations of the glass with PET-MAD, 6 runs (107 atoms): 2,308 to 2,404 s each on 4 vCPUs (AMD EPYC).", "r²SCAN relaxation of the glass in our DFT code, 6 runs (107 atoms): 113 to 614 s each on 16 vCPUs (AMD EPYC, Intel Xeon).", "levels of the glass in our DFT code, once with HSE06 and twice with dielectric-dependent PBE0, 6 runs (107 atoms): 336 to 632 s each on 16 vCPUs (AMD EPYC, Intel Xeon).", "melt and quench of the insulator on the channel with PET-MAD, 10 runs (214 atoms): 553 to 1,282 s each on 16 vCPUs (AMD EPYC, Intel Xeon).", "r²SCAN relaxation of the stack in our DFT code, 10 runs (214 atoms): 84 to 175 s each on 16 vCPUs (AMD EPYC, Intel Xeon)."]}